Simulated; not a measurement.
{"material": "rock-salt MgO with 4 Be for Mg in 16 formula units, with its cations in a quasi-random order, as a (001) film at −2% biaxial strain", "wanted": "its permittivity, soft modes and gap, as a capacitor's dielectric", "series": ["rock-salt MgO with n times 1 Be for Mg, with its cations in a quasi-random order, as a (001) film at −2% biaxial strain: the share changes", "rock-salt MgO with 4 Be for Mg in 16 formula units, with its cations in a quasi-random order, as a (hkl) film at −2% biaxial strain: the film's plane changes", "rock-salt MgO with 4 Be for Mg in 16 formula units, with its cations in a quasi-random order, as a (001) film under biaxial strain: the strain changes"], "method": "Plane-wave PAW DFT in VASP 6.6.1 (a patched build, r10), at 0 K and without spin, in a neutral periodic cell, Mg₁₂Be₄O₁₆. It has a cutoff of 600 eV, mostly the GW potentials, a correction for Pulay stress, and 16 k-points, moved a quarter of a step off Γ. Its cations' order is the one in that cell whose pair correlations are nearest to a random alloy's. The learned potential PET-MAD searched for distortions from 33 shaken starts, and PBEsol relaxed its lowest 3 minima and went on from the lowest. As each Be can leave its site in many ways, the stress-free cell at first had three searches, of which a later one replaced the first only if PBEsol put it 3 meV per formula unit lower. As the cell repeats, its added Be atoms form endless rows of sites under 4 Å apart. Each functional relaxed the atoms and the lattice itself, and went on downhill wherever a vibration at Γ was unstable, alone or with a strain, whose stiffness was taken from the learned potential. So only distortions with this cell's period were tried. PBEsol then relaxed the cell again from the lowest minimum of at least eight more searches, each four times as long as the first and from another seed. None ended in another form of this phase that was clearly lower. Lower forms may remain. The film is a bulk cell with no surfaces, which can stretch and shear out of its plane. Its strain is counted from the stress-free cell's lattice in the same functional, with the shear that its dopants' order gives it, and is positive in tension. Force constants are by central differences: along all 93 directions in PBEsol, and along the soft and polar ones (8 in r²SCAN+rVV10 and 10 in the LDA) in the others, with PBEsol's between the rest. Optical permittivities and Born charges are by perturbation theory, which VASP doesn't have for meta-GGAs. So each permittivity that is labelled r²SCAN+rVV10 has that functional's structure and forces, but PBEsol's optical part and Born charges on that structure. For fields of 1 MV/cm, the atoms are relaxed at fixed strain under the field's forces on their zero-field Born charges, with the symmetry that the field leaves. Gaps are on a finer mesh through Γ. A hybrid's is for the r²SCAN+rVV10 structure, as PBEsol's gap there plus the hybrid's change from it on a coarse mesh. The dielectric-dependent hybrid is PBE0 with its share of exact exchange set to 1 over PBEsol's mean optical permittivity there.", "definitions": "Permittivities are relative and at fixed strain, for one domain with classical ions at 0 K, and have no part from moving walls, hopping defects or carriers. a, b and c are the conventional axes of the ideal rock-salt structure, as this cell deforms them. Where it shears them, values along a, b and c are along the three perpendicular directions that lie nearest to them. A mean is a third of the trace. A numerical range is for every force constant being 0.1 eV/Å² stiffer or softer, and a permittivity is given as over a value where a direction that carries a dipole is too flat to resolve. The permittivity between two fields is the change in electric displacement over the change in field, each applied to the relaxed cell. An axis's soft mode is the lowest transverse vibration that gives at least a tenth of the ions' permittivity along it, or else the one that gives most. Where several give about a tenth, a slight change in the forces can change which that is. Even with no strain, a film's plane can split equal vibrations, and so their share. A negative frequency is an imaginary one. A polar distortion is one that allows a polarisation which the ions on their ideal sites wouldn't, and may be only a dopant's off-centring. Shifts are from the nearest ideal sites, less the anions' mean shift. Their polarisation has no part from the electrons, and includes that of the atoms that move around a dopant or vacancy, which isn't ferroelectricity. Space groups hold within 0.012 Å, and coordinations are Hoppe's effective ones. A cell's framework is the bonds of the cations on Mg's sites, up to 1.3 times each one's mean length. The cell counts as its phase while it keeps most of the ideal framework's bonds, gains few others, and keeps roughly its shape, so it may be tilted, distorted, or rebuilt around a dopant.", "known_errors": ["Against measurements, where the first method is judged by marks that were set beforehand. In these checks alone, a cell with any polar distortion counts as having a 1/ε of 0, since none of the measured crystals is ferroelectric.", "1/ε of rock-salt oxides at room temperature, in r²SCAN+rVV10, PBEsol and the LDA: 4 values are off by a mean 20%, 32% and 29%, or with signs −18%, −32% and −27% (mark 20%). That passes.", "1/ε between undoped oxides or their axes, in r²SCAN+rVV10, PBEsol and the LDA: 20 changes are off by 23%, 24% and 26% of their mean size (mark 50%); the sign is right in 20, 20 and 20 of 20 (mark 80%). That passes. Scored again afterwards, with each polar cell's own permittivity: 20 changes are off by 24%, 26% and 26% of their mean size; the sign is right in 20, 19 and 20 of 20.", "1/ε with doping or alloying, in rutile, perovskites and MgO, where Al in rutile has only a sign, in r²SCAN+rVV10, PBEsol and the LDA: 7 changes are off by 132%, 122% and 136% of their mean size (mark 50%); the sign is right in 8, 5 and 7 of 10 (mark 80%). That misses. Scored again afterwards, with each polar cell's own permittivity: 7 changes are off by 62%, 72% and 63% of their mean size; the sign is right in 8, 6 and 7 of 10.", "Anatase's soft mode under strain, with no measurement on strained rutile, in r²SCAN+rVV10, PBEsol and the LDA: 3 changes are off by 113%, 121% and 62% of their mean size (mark 50%); the sign is right in 3, 3 and 3 of 3 (mark 100%). That misses.", "The permittivity in a field has no check against measurements for such oxides.", "Undoped oxides' soft modes at room temperature, in r²SCAN+rVV10, PBEsol and the LDA: 11 values are off by a mean 17%, 27% and 15%, or with signs −14%, −27% and −9% (mark 15%). That misses.", "Lattice constants from rutile to RuO₂, IrO₂ and SnO₂, in r²SCAN+rVV10, PBEsol and the LDA: 6 changes are off by 10%, 17% and 16% of their mean size (mark 20%); the sign is right in 6, 6 and 6 of 6 (mark 100%). That passes.", "Undoped oxides' lattice constants at room temperature, in r²SCAN+rVV10, PBEsol and the LDA: 12 values are off by a mean 0.2%, 0.3% and 1.2%, or with signs −0.2%, −0.3% and −1.2% (mark 0.5%). That passes.", "Undoped oxides' optical permittivity, which for the first method is PBEsol's on its structure, in r²SCAN+rVV10, PBEsol and the LDA: 7 values are off by a mean 15%, 16% and 15%, or with signs 15%, 16% and 15% (mark 10%). That misses.", "Undoped oxides' gaps, mostly optical ones, in HSE06, the dielectric-dependent hybrid, r²SCAN+rVV10, PBEsol and the LDA: 18 values are off by a mean 8%, 6%, 29%, 42% and 40%, or with signs −2.6%, 3.0%, −29%, −42% and −40% (mark 10%); 11 changes are off by 38%, 20%, 38%, 48% and 43% of their mean size (mark 50%); the sign is right in 10, 11, 10, 9 and 10 of 11 (mark 80%). That passes.", "Measured films of about Mg₁₃Be₃O₁₆ have a permittivity of 18 (Lee and others), nearly twice MgO's, which this method misses: r²SCAN+rVV10 gives about 9.6, against MgO's 9.5.", "A finer k-mesh moved a soft mode's force constant by up to 0.1 eV/Å² in rutile, anatase and SrTiO₃, which is about 3% of a permittivity of 100, and 30% of one of 1,000. Equivalent axes can differ by as much. Four cases were repeated whole on finer meshes, which moved their gaps by under 1%.", "In the first 63 repeats in Quantum ESPRESSO, with other potentials, PBEsol's 1/ε differed by a median 3%. Soft crystals differed more: KTaO₃'s permittivity was about 330 here and 2,500 there, and BaO's 109 and 75.", "A doped cell is one arrangement, and not an average over them. So the arrangement, and the cell's shape, can decide the sign of a change, and of a trend with the share.", "The learned potential slightly favours polar forms. Of the first 135 cells that were searched again from another seed, two ended lower, by 1 and 4 meV per formula unit. "], "static_permittivity_normal_to_the_film": {"r²SCAN+rVV10": 11.8, "PBEsol": 12.7, "LDA": 11.8}, "static_permittivity_along_a_b_c": {"r²SCAN+rVV10": [9.08, 8.45, 11.9], "PBEsol": [9.95, 9.04, 12.7], "LDA": [10.2, 8.88, 11.8]}, "mean_static_permittivity": {"r²SCAN+rVV10": 9.8, "PBEsol": 10.6, "LDA": 10.3}, "principal_static_permittivities": {"r²SCAN+rVV10": [7.81, 9.09, 12.5], "PBEsol": [8.27, 9.79, 13.7], "LDA": [8.06, 9.57, 13.2]}, "optical_permittivity_along_a_b_c": {"PBEsol on the r²SCAN+rVV10 structure": [3.16, 3.15, 3.19], "PBEsol": [3.18, 3.17, 3.21], "LDA": [3.14, 3.13, 3.16]}, "normal to the film": {"static_permittivity's_numerical_range": {"r²SCAN+rVV10": [11.7, 12.0], "PBEsol": [12.5, 12.9], "LDA": [11.6, 11.9]}, "permittivity_between_fields_of_±1_MV_per_cm": {"r²SCAN+rVV10": 11.8, "PBEsol": 12.7, "LDA": 11.8}, "polarisation_gained_in_each_field_uC_per_cm2": {"r²SCAN+rVV10": [0.96, 0.96], "PBEsol": [1.04, 1.04], "LDA": [0.95, 0.95]}, "energy_stored_in_each_field_J_per_cm3": {"r²SCAN+rVV10": [0.48, 0.48], "PBEsol": [0.52, 0.52], "LDA": [0.48, 0.48]}}, "soft_mode_along_a_b_c_per_cm": {"r²SCAN+rVV10": [410, 410, 259], "PBEsol": [390, 390, 246], "LDA": [169, 402, 270]}, "its_share_of_the_ions'_permittivity": {"r²SCAN+rVV10": [0.11, 0.12, 0.09], "PBEsol": [0.12, 0.13, 0.1], "LDA": [0.11, 0.1, 0.07]}, "the_cell's_lowest_and_highest_optical_vibration_per_cm": {"PBEsol": [168, 969]}, "gap_eV": {"r²SCAN+rVV10": 5.67, "PBEsol": 4.64, "LDA": 5.01, "HSE06": 6.65, "dielectric-dependent hybrid": 8.08}, "dielectric-dependent_hybrid's_share_of_exact_exchange": 0.316, "space_group": {"r²SCAN+rVV10": "P1, whose arrangement is itself polar", "PBEsol": "P1, whose arrangement is itself polar", "LDA": "P1, whose arrangement is itself polar"}, "a_b_c_A": {"r²SCAN+rVV10": [4.068, 4.06, 4.239], "PBEsol": [4.085, 4.08, 4.259], "LDA": [4.033, 4.031, 4.2]}, "angles_deg": {"r²SCAN+rVV10": [91.4, 91.3, 88.5], "PBEsol": [91.4, 91.2, 88.6], "LDA": [91.3, 91.1, 88.7]}, "volume_per_formula_unit_A3": {"r²SCAN+rVV10": 17.48, "PBEsol": 17.73, "LDA": 17.06}, "mean_polar_shift_of_Mg_along_a_b_c_A": {"r²SCAN+rVV10": [-0.04, -0.035, 0.086], "PBEsol": [-0.04, -0.035, 0.087], "LDA": [-0.037, -0.032, 0.079]}, "polarisation_of_the_ions'_shifts_by_formal_charges_uC_per_cm2": {"r²SCAN+rVV10": 50.5, "PBEsol": 48.8, "LDA": 47.2}, "as_a_film": {"normal_along_a_b_c": [0.01, 0.01, 1.0], "mean_stress_in_the_plane_GPa": {"r²SCAN+rVV10": -6.1, "PBEsol": -5.4, "LDA": -6.0}, "energy_over_the_stress-free_cell_meV_per_formula_unit": {"r²SCAN+rVV10": 13.3, "PBEsol": 11.9, "LDA": 12.7}}, "what_explains_them_in_r²SCAN+rVV10": {"by_element": {"Be": {"mean_bond_A": 1.591, "shortest_bond_A": 1.538, "coordination": 2.9, "largest_shift_A": 0.91, "mean_PBEsol_born_charge_along_a_b_c_e": [1.91, 1.9, 1.82]}, "Mg": {"mean_bond_A": 2.06, "shortest_bond_A": 1.945, "coordination": 5.7, "largest_shift_A": 0.23, "mean_PBEsol_born_charge_along_a_b_c_e": [1.96, 1.95, 1.99]}, "O": {"largest_shift_A": 0.29, "mean_PBEsol_born_charge_along_a_b_c_e": [-1.95, -1.94, -1.95]}}, "framework's_bonds": {"ideal": 96, "lost": 12, "new": 0}, "valence_edge": {"over_the_mean_potential_at_the_oxygen_cores_eV": 121.57, "elements'_shares": {"O": 0.97}}, "conduction_edge": {"over_the_mean_potential_at_the_oxygen_cores_eV": 127.24, "elements'_shares": {"O": 0.5, "Mg": 0.32, "Be": 0.18}}}, "changes": {"from": "rock-salt MgO with 4 Be for Mg in 16 formula units, with its cations in a quasi-random order, as a (001) film at 0% biaxial strain", "1000 over the static permittivity normal to the film": {"r²SCAN+rVV10": -16.3, "PBEsol": -15.9, "LDA": -15.1, "methods_agree_on_the_sign": "yes"}, "1000 over the mean static permittivity": {"r²SCAN+rVV10": -2.1, "PBEsol": -3.3, "LDA": -4.8, "methods_agree_on_the_sign": "yes"}, "the permittivity between fields of ±1 MV/cm normal to the film": {"r²SCAN+rVV10": 1.89, "PBEsol": 2.1, "LDA": 1.82, "methods_agree_on_the_sign": "yes"}, "the gap, in eV": {"r²SCAN+rVV10": 0.16, "PBEsol": 0.14, "LDA": 0.16, "HSE06": 0.16, "dielectric-dependent hybrid": 0.18, "methods_agree_on_the_sign": "yes"}}, "r²SCAN+rVV10_structure": {"cell_A": [[4.075, 4.062, 4.138], [4.164, 4.161, -4.339], [-3.97, 4.056, -4.243]], "fractional_positions": {"Be": "0.2296 0.9232 0.7455; 0.0005 0.9215 0.9795; 0.9877 0.6483 0.7493; 0.7605 0.3960 0.7644", "Mg": "0.0101 0.2603 0.2424; 0.2538 0.2342 0.0048; 0.0018 0.4957 0.4960; 0.4930 0.2484 0.7550; 0.2597 0.5053 0.2460; 0.2529 0.7624 0.4933; 0.5076 0.0053 0.5125; 0.7637 0.0117 0.2533; 0.7669 0.2434 0.5065; 0.5051 0.7663 0.2576; 0.5000 0.5074 0.9987; 0.7352 0.7628 0.9936", "O": "0.0120 0.0166 0.5025; 0.9739 0.2767 0.7511; 0.0005 0.5210 0.9861; 0.5134 0.0088 0.0162; 0.2663 0.0048 0.2653; 0.5170 0.5043 0.5211; 0.0089 0.7721 0.2252; 0.2253 0.5195 0.7471; 0.2482 0.2761 0.4883; 0.5061 0.2615 0.2525; 0.7555 0.0125 0.7645; 0.4585 0.7887 0.7539; 0.2341 0.7857 0.9874; 0.7465 0.5126 0.2478; 0.7365 0.2850 0.9841; 0.7692 0.7618 0.5087"}}, "run_times": ["a search with the learned potential PET-MAD, 11 runs (32 atoms): 106 to 377 s each on 16 vCPUs (AMD EPYC).", "a search with the learned potential PET-MAD, 9 runs (32 atoms): 151 to 281 s each on 32 vCPUs (AMD EPYC, Intel Xeon).", "PBEsol relaxation in VASP, 18 runs (32 atoms): 66 to 166 s each on 32 vCPUs (AMD EPYC, Intel Xeon).", "PBEsol forces on displaced atoms in VASP, 28 runs (32 atoms): 289 to 779 s each on 32 vCPUs (AMD EPYC, Intel Xeon).", "r²SCAN+rVV10 relaxation in VASP, 2 runs (32 atoms): 549 to 571 s each on 32 vCPUs (AMD EPYC).", "PBEsol permittivity and Born charges by perturbation theory in VASP, 4 runs (32 atoms): 270 to 325 s each on 32 vCPUs (AMD EPYC, Intel Xeon).", "r²SCAN+rVV10 forces on displaced atoms in VASP, 12 runs (32 atoms): 244 to 558 s each on 32 vCPUs (AMD EPYC).", "r²SCAN+rVV10 relaxation under constant forces in VASP, 4 runs (32 atoms): 285 to 449 s each on 32 vCPUs (AMD EPYC, Intel Xeon).", "PBEsol relaxation under constant forces in VASP, 4 runs (32 atoms): 85 to 648 s each on 32 vCPUs (AMD EPYC).", "LDA relaxation in VASP, 2 runs (32 atoms): 84 to 110 s each on 32 vCPUs (AMD EPYC, Intel Xeon).", "LDA forces on displaced atoms in VASP, 8 runs (32 atoms): 59 to 380 s each on 32 vCPUs (AMD EPYC, Intel Xeon).", "LDA permittivity and Born charges by perturbation theory in VASP, 2 runs (32 atoms): 254 to 577 s each on 32 vCPUs (AMD EPYC).", "LDA relaxation under constant forces in VASP, 4 runs (32 atoms): 78 to 96 s each on 32 vCPUs (AMD EPYC).", "r²SCAN+rVV10 levels on a fine mesh in VASP (32 atoms): 121 s on 32 vCPUs (AMD EPYC).", "PBEsol levels on a fine mesh in VASP, 3 runs (32 atoms): 83 to 128 s each on 32 vCPUs (AMD EPYC).", "LDA levels on a fine mesh in VASP (32 atoms): 66 s on 32 vCPUs (Intel Xeon).", "HSE06 single point in VASP, 2 runs (32 atoms): 606 to 640 s each on 32 vCPUs (AMD EPYC).", "dielectric-dependent hybrid single point in VASP (32 atoms): 663 s on 32 vCPUs (AMD EPYC)."]}